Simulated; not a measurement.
{"formula": "RuO2", "space_group": "Pa-3", "property": "relaxed structure and ground state", "method": {"name": "r²SCAN0", "program": "dft", "in_general": "The crystal is relaxed with density functional theory in a plane-wave PAW code, using r²SCAN0, a hybrid of r²SCAN with a quarter of exact exchange, with spin. DFT starts from a learned potential's guess (PET-MAD or PET-OMat) where that lies near the starting structure, and from the starting structure too where the guess goes far. A few collinear magnetic orders are tried wherever a moment survives, and the relaxation keeps the starting symmetry unless such an order lowers it. All this is at 0 K, for perfectly ordered crystals, without zero-point energy, spin–orbit coupling, a Hubbard U or long-range dispersion forces. Here r²SCAN relaxes each crystal first and searches its magnetic orders. r²SCAN0 then relaxes it again on a coarser k-mesh, and its energy is corrected to the usual mesh by the change that r²SCAN shows between the two. In HSE06, where we tested it, that leaves an error of about 2 meV per atom in an insulator, and up to 20 in a metal. Where both functionals give a crystal no moments and a gap of over 0.15 eV, and r²SCAN shows that the coarser mesh displaces its structure, that is corrected in the same way."}, "caution": "Some of these results are doubtful; see the notes after them.", "structure": {"cell": {"a": 4.84}, "sites": [["Ru", "4a", 0, 0, 0], ["O", "8c", 0.348, 0.348, 0.348]], "relaxed_in": "r²SCAN0", "starting_structure": "a calculated one from the Materials Project", "before_relaxation": {"space_group": "Pa-3", "cell": {"a": 4.842}, "sites": [["Ru", "4a", 0, 0, 0], ["O", "8c", 0.3509, 0.3509, 0.3509]]}}, "values": {"volume_Å3_per_atom": 9.45, "density_g_per_cm3": 7.79, "formation_energy_eV_per_atom": -1.176, "band_gap_eV": 2.25, "least_direct_gap_eV": 2.78, "magnetic_order": "antiferromagnetic", "net_spin_moment_μB_per_formula_unit": 0.0, "largest_atomic_spin_moment_μB": 1.17}, "notes_on_the_results": {"notes": ["Relaxed RuO₂: space group Pa-3, 12 atoms in the primitive cell, 9.45 Å³ per atom, 7.79 g/cm³", "Neighbours: Ru has 6 O at 1.98 Å [RuO₆ octahedron, angles 82 to 98°]. O has 3 Ru at 1.98 Å. The shortest Ru–Ru distance is 3.42 Å.", "Formation energy: −1.176 eV per atom, from hcp Ru (space group P6_3/mmc) and O₂ molecules.", "Magnetism: antiferromagnetic, with no net moment. Spins are opposed in 2/3 of the Ru–Ru pairs at 3.42 Å and in none at 4.84 Å. The spins form alternating (100) layers, 2.4 Å apart. The moments within atomic spheres, whose radii are about 0.4 of each atom's shortest bond and so grow with it, are Ru ±1.17 μB. This order is the lowest that a search in r²SCAN found from eight collinear starts. r²SCAN0 didn't give both parallel and opposed spins in states that can be compared, so no energy between orders is given. In r²SCAN itself, the best order with opposed spins lies 5.9 meV per Ru below parallel spins.", "This order strains the crystal by up to 0.4% and shifts atoms by up to 0.02 Å, which is averaged out in the structure above. Before that averaging, Ru has 6 O (4 at 1.97 and 2 at 2.00 Å).", "r²SCAN0 began from r²SCAN's result, and ran on a coarser k-mesh. r²SCAN makes this crystal a metal, unlike r²SCAN0, so it can't correct the energy for that mesh, which may leave it off by a few meV per atom.", "r²SCAN had relaxed the crystal to 9.49 Å³ per atom.", "Band gap (r²SCAN0): 2.25 eV, indirect, from a point near k = (0.5, 0.25, 0) to Γ. The least direct gap is 2.78 eV, at a point near k = (0.38, 0.12, 0.12). Here k is in the reciprocal axes of the conventional cell. On this structure r²SCAN has no gap."]}, "run_times": {"this_calculation": ["r²SCAN single point, 10 runs (12 atoms): from 3 s (256 k-points, light settings) to 59 s (5×5×5 k-mesh, spin-polarised) on 4 vCPUs, summing to 4.6 min.", "r²SCAN single point, 10 runs (spin-polarised): from 14 s (12 atoms, 250 k-points, light settings) to 73 s (12 atoms, 700 k-points) on 16 vCPUs (AMD EPYC), summing to 6.4 min.", "r²SCAN relaxation, 2 runs (12 atoms, 432 k-points): 9 s (3 steps) and 2.6 min (spin-polarised, 5 steps) on 16 vCPUs (AMD EPYC).", "r²SCAN+U single point, 19 runs: from 4 s (12 atoms, 5×5×5 k-mesh, light settings) to 2.3 min (12 atoms, 5×5×5 k-mesh, spin-polarised) on 4 vCPUs, summing to 12 min.", "r²SCAN+U single point, 2 runs (spin-polarised): 23 s (12 atoms, 432 k-points) and 35 s (24 atoms, 54 k-points, light settings) on 16 vCPUs (AMD EPYC).", "r²SCAN+U search for the lowest filling of the orbitals, 2 runs (12 atoms, 3×3×3 k-mesh, spin-polarised, light settings): 10 s to 2.0 min each on 4 vCPUs (Intel Xeon).", "r²SCAN0 single point, 9 runs (12 atoms): from 22 s (5×5×5 k-mesh) to 7.9 min (5×5×5 k-mesh, spin-polarised) on 16 vCPUs, summing to 38 min.", "PBEsol+U single point, 10 runs (12 atoms, 3×3×3 k-mesh, spin-polarised): 6 to 22 s each on 4 vCPUs, summing to 84 s.", "PBEsol+U search for the lowest filling of the orbitals, 2 runs (12 atoms, 3×3×3 k-mesh, spin-polarised, light settings): 19 to 32 s each on 4 vCPUs.", "r²SCAN0 single point, with its SCF unconverged, 2 runs (12 atoms, 5×5×5 k-mesh, spin-polarised): 56 to 94 s each on 16 vCPUs (AMD EPYC).", "r²SCAN0 relaxation, 2 runs (12 atoms, 5×5×5 k-mesh, spin-polarised, 6 steps): 7.9 to 9.9 min each on 16 vCPUs (AMD EPYC).", "r²SCAN0 relaxation, with its SCF unconverged, 2 runs (12 atoms, 5×5×5 k-mesh, spin-polarised): 2.0 to 5.8 min each on 16 vCPUs.", "r²SCAN single point with band energies (12 atoms, 700 k-points, bands at 534 k-points, spin-polarised): 53 s on 16 vCPUs (AMD EPYC).", "r²SCAN0 single point with band energies (12 atoms, 128 k-points, bands at 7 k-points, spin-polarised): 5.1 min on 16 vCPUs (AMD EPYC).", "Together these used 23 vCPU-hours."]}}